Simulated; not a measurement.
{"formula": "Zn3MnO4", "space_group": "I-42m", "property": "magnetocrystalline anisotropy and orbital moments", "method": {"name": "r²SCAN with spin–orbit coupling, in the projected form, by second variation", "program": "dft", "known_error": "On insulators with first-row d³ or high-spin d⁵ ions in our tests, it missed the measured anisotropy by up to 0.35 meV per magnetic atom. On eight of those in the DFT code, second variation missed by up to 0.13 meV, which was half of that crystal's measured value, and gave the wrong sign for one with a tiny anisotropy. r²SCAN has no unique form for spins that can tilt. On 60 random magnets with small cells, in the DFT code but with older PAW data and coarser k-meshes, the spin–orbit part in its multicollinear form, which we trust less, differed from the projected form's by a median of 21%, and had the other sign for 6. In the projected form, second variation came within 10% of self-consistent runs for 56 of the 58 of those that had both."}, "notes": ["The anisotropy is for 0 K, and includes the dipolar energy.", "The remaining notes are on the crystal's structure and ground state.", "In our tests on oxides of divalent Mn or Ni, the gap in r²SCAN with a U was mostly too narrow, by up to 1.8 eV.", "r²SCAN+U can choose the wrong magnetic order, or give one to a crystal that really has none."], "caution": "The crystal's structure or ground state is in some doubt; see the notes after the results.", "structure": {"cell": {"a": 4.607, "c": 9.19}, "sites": [["Zn", "2a", 0, 0, 0], ["Zn", "4d", 0, 0.5, 0.25], ["Mn", "2b", 0, 0, 0.5], ["O", "8i", 0.2423, 0.2423, 0.1284]], "relaxed_in": "r²SCAN+U (U = 1.7 eV on Mn)", "starting_structure": "a calculated one from the Alexandria database"}, "values": {"anisotropy_constant_MJ_per_m3": 0.027, "anisotropy_energy_meV_per_magnetic_atom": 0.016, "easy_axis": "c", "hard_axis": "[1 −1 0]", "direction_is_clear_of_the_known_error": false}, "ground_state": {"method": "r²SCAN+U", "program": "dft", "energy_above_hull_meV_per_atom": 22, "magnetic_order": "antiferromagnetic"}, "notes_on_the_results": {"notes": ["In the calculated order, spins are opposed in all of the Mn–Mn pairs at 4.61 Å and in half at 5.63 Å. The real crystal's pattern can be another.", "Spin–orbit coupling is added to the collinear state by second variation. In r²SCAN the spin moments within atomic spheres are Mn ±4.00, O ±0.05 μB. This calculation leaves out the U, so its moments and gap differ from the ground state's. Without spin–orbit coupling, and on a rough k-mesh, the gap is about 0.4 eV.", "The easiest direction comes out as c. Spins along [110] cost 0.0165 meV per magnetic atom more, and along [1 −1 0], the hardest, 0.0326. The barrier between the first two is K = 0.0270 MJ/m³, to within about 0.0001 from the k-points and their smearing. K is less than semilocal functionals usually miss by in an insulator, so which direction is easier isn't settled. The order has less symmetry than the crystal, and this is for the domain whose spins are reversed by the shortest step along [1 −1 1] and kept by that along [111].", "In meV per magnetic atom, the energy along [110] less that along c is made of −0.0010 from spin–orbit coupling in second variation and +0.0175 from the dipolar fields between the atoms (without a sample's shape). Half the change in each element's spin–orbit energy is Zn −0.0003, Mn −0.0009, O +0.0002. That splits what two elements cause together equally between them, and would add up to the first part if second order were exact.", "Orbital moments projected on orthogonalised (Löwdin) atomic orbitals are all under 0.002 μB.", "The dipolar part is summed over the spin density of the run without spin–orbit coupling. It leaves out each atom's field on itself, taking an atom to be all the points that lie nearest to it. With touching spheres as the atoms, it would be +0.0179 meV per magnetic atom, in place of +0.0175.", "In its projected form, r²SCAN sees the spin density only along the direction that is being tested, so a tilt of the spins away from that direction has no exchange field.", "The finest k-mesh has 512 points, with a smearing of 0.05 eV. The directions are compared by their free energies at that smearing. The PAW data and the cutoff, of 594 eV, are the defaults of the DFT code.", "The remaining notes are on the crystal's structure and ground state.", "Another structure of this formula, one from Alexandria in space group Pmn2_1, lies 10 meV per atom below the crystal."]}, "run_times": {"this_property": ["r²SCAN single point (16 atoms, 64 k-points, spin-polarised): 27 s on 4 vCPUs (Intel Xeon).", "NumPy and SciPy, dipolar sum over the spin density: 12 s on 4 vCPUs (Intel Xeon).", "r²SCAN single point with force-theorem magnetic anisotropy, continued from the converged state, 2 runs (16 atoms, 64 k-points, spin-polarised): 2.1 min and 5.9 min (512-point k-mesh for the non-self-consistent bands) on 4 vCPUs (Intel Xeon).", "Together these used 35 vCPU-minutes."]}}